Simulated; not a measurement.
{"formula": "Cu14AuAl", "space_group": "Amm2", "property": "electric field gradients and quadrupole couplings", "method": {"name": "r²SCAN", "program": "dft", "known_error": "These runs use's own PAW data, which differ from the ground state's."}, "notes": ["The gradients are for atoms at rest. Vzz is the tensor's principal value of largest size. A coupling is the size of eQVzz/h, for the isotope's tabulated quadrupole moment Q (Stone, IAEA, INDC(NDS)-0833, 2021). A site's number counts its element's sites in the structure's order.", "Spin–orbit coupling is left out, which can move the gradients at and beside Au. In our tests it moved some heavy elements' by next to nothing, and Bi's in Bi₂Se₃ by over half."], "caution": "Some of these results are doubtful; see the notes after them.", "values": {"sites": {"Cu1": {"Vzz_1e21_V_per_m2": null}, "Cu2": {"Vzz_1e21_V_per_m2": null}, "Cu3": {"Vzz_1e21_V_per_m2": -0.82, "asymmetry": 0.29, "isotope": "63Cu", "quadrupole_coupling_size_MHz": 4.38, "highest_NQR_line_MHz": 2.22}, "Cu4": {"Vzz_1e21_V_per_m2": 0.98, "asymmetry": 0.52, "isotope": "63Cu", "quadrupole_coupling_size_MHz": 5.22, "highest_NQR_line_MHz": 2.73}, "Cu5": {"Vzz_1e21_V_per_m2": null}, "Cu6": {"Vzz_1e21_V_per_m2": -2.4, "asymmetry": 0.77, "isotope": "63Cu", "quadrupole_coupling_size_MHz": 12.8, "highest_NQR_line_MHz": 6.98}, "Cu7": {"Vzz_1e21_V_per_m2": -1.2, "asymmetry": 0.99, "isotope": "63Cu", "quadrupole_coupling_size_MHz": 6.39, "highest_NQR_line_MHz": 3.68}, "Au": {"Vzz_1e21_V_per_m2": -6.93, "asymmetry": 0.53, "Vzz_axis": "along c", "isotope": "197Au", "quadrupole_coupling_size_MHz": 91.7, "highest_NQR_line_MHz": 47.9}, "Al": {"Vzz_1e21_V_per_m2": 0.58, "asymmetry": 0.58, "isotope": "27Al", "quadrupole_coupling_size_MHz": 2.06, "highest_NQR_line_MHz": 0.584}}}, "structure": {"cell": {"a": 8.405, "b": 5.141, "c": 8.923}, "sites": [["Cu", "2a", 0, 0, 0], ["Cu", "2a", 0, 0, 0.4988], ["Cu", "4c", 0.2417, 0, 0.6628], ["Cu", "4c", 0.2474, 0, 0.1651], ["Cu", "4d", 0, 0.2484, 0.2485], ["Cu", "4e", 0.5, 0.2496, 0.0824], ["Cu", "8f", 0.2414, 0.2464, 0.417], ["Au", "2b", 0.5, 0, 0.8324], ["Al", "2b", 0.5, 0, 0.3329]], "relaxed_in": "r²SCAN", "starting_structure": "a calculated one from the Alexandria database"}, "ground_state": {"method": "r²SCAN", "program": "dft", "energy_above_hull_meV_per_atom": 21, "magnetic_order": "none"}, "notes_on_the_results": {"notes": ["In 10²¹ V/m², Vzz comes out as +0.27 (asymmetry 0.62) at Cu1, −0.59 (asymmetry 0.05) at Cu2 and +0.25 (asymmetry 0.44) at Cu5. That isn't given as a value, since it changes much with the k-points.", "At Au, a coarser mesh of k-points changes the gradient by 22%.", "By Löwdin's projections in the DFT code, Au's d orbitals hold 9.67 electrons, and dxy + dx²−y² − (dxz + dyz)/2 − dz² is −0.02, with z along the axis of Vzz. These counts move charge from anions to cations, so they compare only between sites with like neighbours, and to about 0.03 electron. A positive imbalance makes Vzz more positive, but uneven p orbitals, which aren't counted, often outweigh it.", "The gradient at Au is less sure than the known error says. Those of linear gold(I) were 11 to 38% too small, and those of square-planar gold(III) up to 1.9 mm/s off, most of all where the measured one is near zero.", "At Cu3, Cu4, Cu6, Cu7 and Al, a coarser mesh of k-points may change the gradient by up to a quarter, or by 0.04 × 10²¹ V/m² where it is small.", "Where the asymmetry is near 1, Vzz's sign and axis say little."]}, "run_times": {"this_property": ["r²SCAN single point with electric field gradients (16 atoms, 1,080 k-points): 3.6 min on 4 vCPUs (Intel Xeon).", "r²SCAN single point with electric field gradients on a coarser k-mesh as a check (16 atoms, 500 k-points): 96 s on 4 vCPUs (Intel Xeon).", "r²SCAN single point (16 atoms, 1,080 k-points): 60 s on 16 vCPUs (AMD EPYC).", "Together these used 37 vCPU-minutes."]}}